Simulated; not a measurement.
{"series": "A free film of a compound in the phase non-polar orthorhombic (Pbcn) with (110) faces, 4 layers of cations thick, at its crystal's own lattice, with 2 × (H2O taken up) on each face of the cell", "what_changes": "the compound", "about": "These values are gathered from the members' own records, and the series may have further members that aren't given here. A pair of members is compared in the methods that have both. The methods disagree on it if two put it in opposite orders, each by more than any stated margin, and it's otherwise too close to tell if one is within that margin. Signs are counted likewise. A percentage is null where the mean size is within the margin. Agreement between methods doesn't show that they're right.", "quantities": [{"quantity": "the mean surface energy of its two faces, against free H2O at 0 K, in J/m²", "methods_and_checks": ["Single points, in VASP unless another code is named, on r²SCAN+rVV10 structures that the learned potential PET-MAD searched, at 0 K with static nuclei. One-shot HSE06 is HSE06's energy and levels on r²SCAN+rVV10's orbitals, without self-consistency. r²SCAN+rVV10's adsorption energies of water, with no vibrations, against 10 heats measured on oxides' powders: 39% off on average (our mark is 25%), and 10 are too large in size; the changes between them are 59% off (mark 50%), and 26 of 33 go the right way. This missed our marks. r²SCAN+rVV10's adsorption energies of water and ammonia, with no vibrations, against 6 from thermal desorption off single faces of TiO2 and MgO: 24% off on average (our mark is 25%), and 5 are too large in size; the changes between them are 40% off (mark 50%), and 6 of 6 go the right way. This met our marks. r²SCAN+rVV10's surface energies with water, against 7 measured on powders: 62% off on average (our mark is 25%), and 0 are too large in size; the changes between them are 92% off (mark 50%), and 13 of 17 go the right way. This missed our marks. A search with twice the effort, from another seed, found a lower form, by over 0.02 J/m², in 3 of 34 films with an ending or moved ions that keep their phase. The largest gain was 0.09 J/m², or 8% of their mean surface energy. The records give the forms so found, but a film with no such start may have missed as much."], "members": [{"member": "HfO2", "r²SCAN+rVV10": 0.075, "r²SCAN": -0.022, "PBEsol": -0.068, "LDA": -0.184, "one-shot HSE06": -0.009}, {"member": "ZrO2", "note": "A film that we count as having left this phase is 0.10 J/m² lower in r²SCAN+rVV10. ZrO2's free Pbcn crystal isn't quite a minimum in r²SCAN+rVV10. The bare film that its change counts from is only metastable, 0.07 J/m² over one that has left the phase, in r²SCAN+rVV10.", "r²SCAN+rVV10": 0.05, "r²SCAN": -0.013, "PBEsol": -0.044, "LDA": -0.167, "one-shot HSE06": 0.083}, {"member": "Hf0.5Zr0.5O2", "r²SCAN+rVV10": 0.082, "r²SCAN": -0.011, "PBEsol": -0.056, "LDA": -0.171, "one-shot HSE06": 0.001}], "agreement": {"margin": 0.02, "all methods": {"on_each_member's_sign": {"agree": 0, "disagree": 3}, "on_each_pair's_order": {"agree": 0, "disagree": 2, "too_close_to_tell": 1}}, "r²SCAN against r²SCAN+rVV10": {"on_each_member's_sign": {"agree": 0, "disagree": 1, "too_close_to_tell": 2}, "on_each_pair's_order": {"agree": 0, "disagree": 0, "too_close_to_tell": 3}, "mean_difference": -0.0843, "mean_absolute_difference_as_percent_of_the_mean_size": 122.2, "mean_absolute_difference_in_changes_between_members_as_percent_of_their_mean_size": 106.2}, "PBEsol against r²SCAN+rVV10": {"on_each_member's_sign": {"agree": 0, "disagree": 3}, "on_each_pair's_order": {"agree": 0, "disagree": 1, "too_close_to_tell": 2}, "mean_difference": -0.125, "mean_absolute_difference_as_percent_of_the_mean_size": 181.2, "mean_absolute_difference_in_changes_between_members_as_percent_of_their_mean_size": 153.1}, "LDA against r²SCAN+rVV10": {"on_each_member's_sign": {"agree": 0, "disagree": 3}, "on_each_pair's_order": {"agree": 0, "disagree": 0, "too_close_to_tell": 3}, "mean_difference": -0.243, "mean_absolute_difference_as_percent_of_the_mean_size": 352.2, "mean_absolute_difference_in_changes_between_members_as_percent_of_their_mean_size": 131.2}, "one-shot HSE06 against r²SCAN+rVV10": {"on_each_member's_sign": {"agree": 1, "disagree": 0, "too_close_to_tell": 2}, "on_each_pair's_order": {"agree": 0, "disagree": 2, "too_close_to_tell": 1}, "mean_difference": -0.044, "mean_absolute_difference_as_percent_of_the_mean_size": 95.7, "mean_absolute_difference_in_changes_between_members_as_percent_of_their_mean_size": 365.6}}}, {"quantity": "the film's energy over the compound's usual crystal, against free H2O at 0 K, in meV per cation", "methods_and_checks": ["Single points, in VASP unless another code is named, on r²SCAN+rVV10 structures that the learned potential PET-MAD searched, at 0 K with static nuclei. One-shot HSE06 is HSE06's energy and levels on r²SCAN+rVV10's orbitals, without self-consistency. r²SCAN+rVV10's adsorption energies of water, with no vibrations, against 10 heats measured on oxides' powders: 39% off on average (our mark is 25%), and 10 are too large in size; the changes between them are 59% off (mark 50%), and 26 of 33 go the right way. This missed our marks. r²SCAN+rVV10's adsorption energies of water and ammonia, with no vibrations, against 6 from thermal desorption off single faces of TiO2 and MgO: 24% off on average (our mark is 25%), and 5 are too large in size; the changes between them are 40% off (mark 50%), and 6 of 6 go the right way. This met our marks. r²SCAN+rVV10's surface energies with water, against 7 measured on powders: 62% off on average (our mark is 25%), and 0 are too large in size; the changes between them are 92% off (mark 50%), and 13 of 17 go the right way. This missed our marks. A search with twice the effort, from another seed, found a lower form, by over 0.02 J/m², in 3 of 34 films with an ending or moved ions that keep their phase. The largest gain was 0.09 J/m², or 8% of their mean surface energy. The records give the forms so found, but a film with no such start may have missed as much."], "members": [{"member": "HfO2", "r²SCAN+rVV10": 143.3, "r²SCAN": 86.1, "PBEsol": 112.2, "LDA": 128.5, "one-shot HSE06": 62.6}, {"member": "ZrO2", "note": "A film that we count as having left this phase is 0.10 J/m² lower in r²SCAN+rVV10. ZrO2's free Pbcn crystal isn't quite a minimum in r²SCAN+rVV10. The bare film that its change counts from is only metastable, 0.07 J/m² over one that has left the phase, in r²SCAN+rVV10.", "r²SCAN+rVV10": 157.8, "r²SCAN": 122.1, "PBEsol": 146.2, "LDA": 147.2, "one-shot HSE06": 134.0}, {"member": "Hf0.5Zr0.5O2", "r²SCAN+rVV10": 156.8, "r²SCAN": 104.1, "PBEsol": 129.5, "LDA": 141.8, "one-shot HSE06": 82.8}], "agreement": {"margin": 3.0, "all methods": {"on_each_member's_sign": {"agree": 3, "disagree": 0}, "on_each_pair's_order": {"agree": 2, "disagree": 0, "too_close_to_tell": 1}}, "r²SCAN against r²SCAN+rVV10": {"on_each_member's_sign": {"agree": 3, "disagree": 0}, "on_each_pair's_order": {"agree": 2, "disagree": 0, "too_close_to_tell": 1}, "mean_difference": -48.5, "mean_absolute_difference_as_percent_of_the_mean_size": 31.8, "mean_absolute_difference_in_changes_between_members_as_percent_of_their_mean_size": 148.3}, "PBEsol against r²SCAN+rVV10": {"on_each_member's_sign": {"agree": 3, "disagree": 0}, "on_each_pair's_order": {"agree": 2, "disagree": 0, "too_close_to_tell": 1}, "mean_difference": -23.3, "mean_absolute_difference_as_percent_of_the_mean_size": 15.3, "mean_absolute_difference_in_changes_between_members_as_percent_of_their_mean_size": 134.5}, "LDA against r²SCAN+rVV10": {"on_each_member's_sign": {"agree": 3, "disagree": 0}, "on_each_pair's_order": {"agree": 2, "disagree": 0, "too_close_to_tell": 1}, "mean_difference": -13.5, "mean_absolute_difference_as_percent_of_the_mean_size": 8.8, "mean_absolute_difference_in_changes_between_members_as_percent_of_their_mean_size": 30.3}, "one-shot HSE06 against r²SCAN+rVV10": {"on_each_member's_sign": {"agree": 3, "disagree": 0}, "on_each_pair's_order": {"agree": 2, "disagree": 0, "too_close_to_tell": 1}, "mean_difference": -59.5, "mean_absolute_difference_as_percent_of_the_mean_size": 39.0, "mean_absolute_difference_in_changes_between_members_as_percent_of_their_mean_size": 392.4}}}, {"quantity": "the film's gap, in eV", "methods_and_checks": ["Single points, in VASP unless another code is named, on r²SCAN+rVV10 structures that the learned potential PET-MAD searched, at 0 K with static nuclei. One-shot HSE06 is HSE06's energy and levels on r²SCAN+rVV10's orbitals, without self-consistency. The crystals' ionisation energies in HSE06, one-shot or self-consistent, against 9 from photoemission on oxides and GaN: 7% off on average (our mark is 10%), and 3 are too large in size; the changes between them are 71% off (mark 50%), and 24 of 27 go the right way. This missed our marks. A search with twice the effort, from another seed, found a lower form, by over 0.02 J/m², in 3 of 34 films with an ending or moved ions that keep their phase. The largest gain was 0.09 J/m², or 8% of their mean surface energy. The records give the forms so found, but a film with no such start may have missed as much. With hydrogen on the faces, the levels depend on which of several nearly tied arrangements is lowest. In 33 of our first 94 watered films with several forms, those within 0.1 eV of each other differed by over 0.5 eV in the vacuum's step, and by up to 1.9 eV, or 30% of an ionisation energy. One-shot gaps are wider than self-consistent ones by 10% in TiO2, 32% in CeO2, and within 5% of them in our other compounds that had both."], "members": [{"member": "HfO2", "r²SCAN+rVV10": 5.52, "one-shot HSE06": 6.76}, {"member": "ZrO2", "note": "A film that we count as having left this phase is 0.10 J/m² lower in r²SCAN+rVV10. ZrO2's free Pbcn crystal isn't quite a minimum in r²SCAN+rVV10. The bare film that its change counts from is only metastable, 0.07 J/m² over one that has left the phase, in r²SCAN+rVV10.", "r²SCAN+rVV10": 4.7, "one-shot HSE06": 5.93}, {"member": "Hf0.5Zr0.5O2", "r²SCAN+rVV10": 5.25, "one-shot HSE06": 6.48}], "agreement": {"margin": 0.05, "one-shot HSE06 against r²SCAN+rVV10": {"on_each_member's_sign": {"agree": 3, "disagree": 0}, "on_each_pair's_order": {"agree": 3, "disagree": 0}, "mean_difference": 1.23, "mean_absolute_difference_as_percent_of_the_mean_size": 23.9, "mean_absolute_difference_in_changes_between_members_as_percent_of_their_mean_size": 1.2}}}, {"quantity": "the crystal's ionisation energy through the film's faces, as their mean, in eV", "methods_and_checks": ["Single points, in VASP unless another code is named, on r²SCAN+rVV10 structures that the learned potential PET-MAD searched, at 0 K with static nuclei. One-shot HSE06 is HSE06's energy and levels on r²SCAN+rVV10's orbitals, without self-consistency. The crystals' ionisation energies in HSE06, one-shot or self-consistent, against 9 from photoemission on oxides and GaN: 7% off on average (our mark is 10%), and 3 are too large in size; the changes between them are 71% off (mark 50%), and 24 of 27 go the right way. This missed our marks. A search with twice the effort, from another seed, found a lower form, by over 0.02 J/m², in 3 of 34 films with an ending or moved ions that keep their phase. The largest gain was 0.09 J/m², or 8% of their mean surface energy. The records give the forms so found, but a film with no such start may have missed as much. With hydrogen on the faces, the levels depend on which of several nearly tied arrangements is lowest. In 33 of our first 94 watered films with several forms, those within 0.1 eV of each other differed by over 0.5 eV in the vacuum's step, and by up to 1.9 eV, or 30% of an ionisation energy. One-shot gaps are wider than self-consistent ones by 10% in TiO2, 32% in CeO2, and within 5% of them in our other compounds that had both."], "members": [{"member": "HfO2", "r²SCAN+rVV10": 7.4, "one-shot HSE06": 8.13}, {"member": "ZrO2", "note": "A film that we count as having left this phase is 0.10 J/m² lower in r²SCAN+rVV10. ZrO2's free Pbcn crystal isn't quite a minimum in r²SCAN+rVV10. The bare film that its change counts from is only metastable, 0.07 J/m² over one that has left the phase, in r²SCAN+rVV10.", "r²SCAN+rVV10": 6.94, "one-shot HSE06": 7.69}, {"member": "Hf0.5Zr0.5O2", "r²SCAN+rVV10": 7.4, "one-shot HSE06": 8.16}], "agreement": {"margin": 0.05, "one-shot HSE06 against r²SCAN+rVV10": {"on_each_member's_sign": {"agree": 3, "disagree": 0}, "on_each_pair's_order": {"agree": 2, "disagree": 0, "too_close_to_tell": 1}, "mean_difference": 0.747, "mean_absolute_difference_as_percent_of_the_mean_size": 10.3, "mean_absolute_difference_in_changes_between_members_as_percent_of_their_mean_size": 6.5}}}, {"quantity": "the energy of the change from the bare film, against free H2O at 0 K, in eV for each (H2O taken up)", "methods_and_checks": ["Single points, in VASP unless another code is named, on r²SCAN+rVV10 structures that the learned potential PET-MAD searched, at 0 K with static nuclei. One-shot HSE06 is HSE06's energy and levels on r²SCAN+rVV10's orbitals, without self-consistency. r²SCAN+rVV10's adsorption energies of water, with no vibrations, against 10 heats measured on oxides' powders: 39% off on average (our mark is 25%), and 10 are too large in size; the changes between them are 59% off (mark 50%), and 26 of 33 go the right way. This missed our marks. r²SCAN+rVV10's adsorption energies of water and ammonia, with no vibrations, against 6 from thermal desorption off single faces of TiO2 and MgO: 24% off on average (our mark is 25%), and 5 are too large in size; the changes between them are 40% off (mark 50%), and 6 of 6 go the right way. This met our marks. r²SCAN+rVV10's surface energies with water, against 7 measured on powders: 62% off on average (our mark is 25%), and 0 are too large in size; the changes between them are 92% off (mark 50%), and 13 of 17 go the right way. This missed our marks. A search with twice the effort, from another seed, found a lower form, by over 0.02 J/m², in 3 of 34 films with an ending or moved ions that keep their phase. The largest gain was 0.09 J/m², or 8% of their mean surface energy. The records give the forms so found, but a film with no such start may have missed as much."], "members": [{"member": "HfO2", "r²SCAN+rVV10": -2.133, "r²SCAN": -1.998, "PBEsol": -1.879, "LDA": -2.207, "one-shot HSE06": -1.814}, {"member": "ZrO2", "note": "A film that we count as having left this phase is 0.10 J/m² lower in r²SCAN+rVV10. ZrO2's free Pbcn crystal isn't quite a minimum in r²SCAN+rVV10. The bare film that its change counts from is only metastable, 0.07 J/m² over one that has left the phase, in r²SCAN+rVV10.", "r²SCAN+rVV10": -1.961, "r²SCAN": -1.824, "PBEsol": -1.669, "LDA": -1.983, "one-shot HSE06": -1.653}, {"member": "Hf0.5Zr0.5O2", "r²SCAN+rVV10": -2.044, "r²SCAN": -1.91, "PBEsol": -1.795, "LDA": -2.129, "one-shot HSE06": -1.74}], "agreement": {"margin": 0.03, "all methods": {"on_each_member's_sign": {"agree": 3, "disagree": 0}, "on_each_pair's_order": {"agree": 3, "disagree": 0}}, "r²SCAN against r²SCAN+rVV10": {"on_each_member's_sign": {"agree": 3, "disagree": 0}, "on_each_pair's_order": {"agree": 3, "disagree": 0}, "mean_difference": 0.135, "mean_absolute_difference_as_percent_of_the_mean_size": 6.6, "mean_absolute_difference_in_changes_between_members_as_percent_of_their_mean_size": 1.7}, "PBEsol against r²SCAN+rVV10": {"on_each_member's_sign": {"agree": 3, "disagree": 0}, "on_each_pair's_order": {"agree": 3, "disagree": 0}, "mean_difference": 0.265, "mean_absolute_difference_as_percent_of_the_mean_size": 13.0, "mean_absolute_difference_in_changes_between_members_as_percent_of_their_mean_size": 25.0}, "LDA against r²SCAN+rVV10": {"on_each_member's_sign": {"agree": 3, "disagree": 0}, "on_each_pair's_order": {"agree": 3, "disagree": 0}, "mean_difference": -0.0603, "mean_absolute_difference_as_percent_of_the_mean_size": 2.9, "mean_absolute_difference_in_changes_between_members_as_percent_of_their_mean_size": 36.6}, "one-shot HSE06 against r²SCAN+rVV10": {"on_each_member's_sign": {"agree": 3, "disagree": 0}, "on_each_pair's_order": {"agree": 3, "disagree": 0}, "mean_difference": 0.31, "mean_absolute_difference_as_percent_of_the_mean_size": 15.2, "mean_absolute_difference_in_changes_between_members_as_percent_of_their_mean_size": 8.7}}}, {"quantity": "the mean surface stress, in N/m", "methods_and_checks": ["Single points, in VASP unless another code is named, on r²SCAN+rVV10 structures that the learned potential PET-MAD searched, at 0 K with static nuclei. One-shot HSE06 is HSE06's energy and levels on r²SCAN+rVV10's orbitals, without self-consistency. It hasn't been checked against measurements. A search with twice the effort, from another seed, found a lower form, by over 0.02 J/m², in 3 of 34 films with an ending or moved ions that keep their phase. The largest gain was 0.09 J/m², or 8% of their mean surface energy. The records give the forms so found, but a film with no such start may have missed as much."], "members": [{"member": "HfO2", "r²SCAN+rVV10": -0.01}, {"member": "ZrO2", "note": "A film that we count as having left this phase is 0.10 J/m² lower in r²SCAN+rVV10. ZrO2's free Pbcn crystal isn't quite a minimum in r²SCAN+rVV10. The bare film that its change counts from is only metastable, 0.07 J/m² over one that has left the phase, in r²SCAN+rVV10.", "r²SCAN+rVV10": 3.71}, {"member": "Hf0.5Zr0.5O2", "r²SCAN+rVV10": -0.08}]}]}